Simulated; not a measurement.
{"formula": "Ba3Fe2Ta6O21", "space_group": "C2/c", "property": "Bader charges", "method": {"name": "r²SCAN+U (U = 2.5 eV on Fe), with Bader's analysis of the density", "program": "our DFT code", "known_error": "In our tests on over 100 crystals, our DFT code's and VASP's mean charges of an element differed by 0.01 e in the median, and by about 0.3 e at most, in perchlorates, where our DFT code's match a calculation with all the electrons."}, "notes": ["Sites are numbered by element in the order of the structure's list, and are given only where an element's atoms differ by 0.05 e or more.", "A Bader charge is not an oxidation state: in a salt it's usually smaller, and in an alloy it also counts how the atoms share the space.", "Our own script averages the atoms' charges, and gives any maximum of the density on a bond between two like atoms of a non-metal or metalloid to those atoms.", "The values leave out spin–orbit coupling.", "The remaining notes are on the crystal's structure and ground state.", "In our tests on oxides, the gap in r²SCAN with a U missed measured ones by 0.5 eV on average, and was about as often too wide as too narrow.", "r²SCAN+U can choose the wrong magnetic order, or give one to a crystal that really has none."], "structure": {"cell": {"a": 15.875, "b": 9.107, "c": 11.958, "beta": 90.17}, "sites": [["Ba", "4e", 0, 0.1022, 0.25], ["Ba", "8f", 0.2083, 0.3035, 0.7502], ["Fe", "8f", 0.1236, 0.3776, 0.4075], ["Ta", "8f", 0.0019, 0.2549, 0.9072], ["Ta", "8f", 0.1224, 0.3794, 0.0965], ["Ta", "8f", 0.1697, 0.0099, 0.5009], ["O", "4e", 0, 0.701, 0.25], ["O", "8f", 0.0019, 0.2939, 0.0722], ["O", "8f", 0.0833, 0.1016, 0.6003], ["O", "8f", 0.0836, 0.1016, 0.9], ["O", "8f", 0.0991, 0.4005, 0.5766], ["O", "8f", 0.1016, 0.3964, 0.9251], ["O", "8f", 0.1032, 0.3915, 0.2489], ["O", "8f", 0.1575, 0.1754, 0.0955], ["O", "8f", 0.157, 0.1708, 0.3997], ["O", "8f", 0.2414, 0.4288, 0.1012], ["O", "8f", 0.244, 0.4275, 0.3989]], "relaxed_in": "r²SCAN+U (U = 2.5 eV on Fe)", "starting_structure": "a calculated one from the Materials Project"}, "values": {"mean_charges_e": {"Ba": 1.68, "Fe": 1.97, "Ta": 3.02, "O": -1.29}, "charges_of_unlike_sites_e": {"O1": -1.25, "O2": -1.32, "O3": -1.29, "O4": -1.28, "O5": -1.34, "O6": -1.33, "O7": -1.22, "O8": -1.3, "O9": -1.27, "O10": -1.3, "O11": -1.27}, "mean_basin_volumes_Å3": {"Ba": 24.0, "Fe": 7.7, "Ta": 9.1, "O": 13.8}}, "ground_state": {"method": "r²SCAN+U", "program": "our DFT code", "energy_above_hull_meV_per_atom": 17, "magnetic_order": "antiferromagnetic"}, "run_times": {"this_property": ["Our DFT code, r²SCAN+U single point with Bader charges (64 atoms, 48 k-points, spin-polarised): 3.1 min on 16 vCPUs (AMD EPYC)."]}}